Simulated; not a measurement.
{"formula": "Co2Ta2O7", "space_group": "C2/m", "property": "band gap", "method": {"name": "HSE06, without phonons or spin–orbit coupling, but for the values that name the coupling", "program": "dft", "known_error": "In our tests on 44 magnetic insulators of 3d metals, HSE06 missed the measured gap, mostly an edge of absorption, by 0.7 eV on average, and was usually too wide."}, "notes": ["Whether the gap is direct is judged in the zone of the magnetic cell, which is twice as large as the crystal's primitive cell and folds its bands.", "Excitations within a partly filled d shell can absorb light far below this gap.", "That is with the moments along c, and is only an estimate, since a magnet's band edges may be other states in the two methods.", "The remaining notes are on the crystal's structure and ground state.", "r²SCAN+U can choose the wrong magnetic order, or give one to a crystal that really has none."], "structure": {"cell": {"a": 6.596, "b": 8.561, "c": 5.31, "beta": 100.41}, "sites": [["Co", "4g", 0, 0.3097, 0], ["Ta", "4i", 0.2579, 0, 0.3972], ["O", "2c", 0, 0, 0.5], ["O", "4i", 0.4403, 0, 0.7265], ["O", "8j", 0.2265, 0.1825, 0.2106]], "relaxed_in": "r²SCAN+U (U = 2.3 eV on Co)", "starting_structure": "a guess, made by putting other elements into a known structure and scaling its cell"}, "values": {"band_gap_eV": 4.26, "gap_type": "direct", "least_direct_gap_eV": 4.26, "band_gap_with_spin_orbit_eV": 4.24, "sizes_of_the_largest_moments_within_atomic_spheres_μB": {"Co": 2.61}}, "ground_state": {"method": "r²SCAN+U", "program": "dft", "energy_above_hull_meV_per_atom": 107, "band_gap_eV": 3.3, "band_gap_with_spin_orbit_eV": 3.28, "magnetic_order": "antiferromagnetic"}, "notes_on_the_results": {"notes": ["The gap with spin–orbit coupling is HSE06's, less the 0.02 eV that the coupling takes from the gap in r²SCAN+U on this structure."]}, "run_times": {"this_property": ["HSE06 single point with band energies (22 atoms, 20 k-points, bands at 6 k-points, spin-polarised): 63 s on 16 vCPUs (AMD EPYC)."]}}